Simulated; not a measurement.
{"formula": "HfO2", "space_group": "P2_1/c", "property": "point defect", "of": {"defect": "H on O's site", "site": ["O", "4e", 0.4302, 0.1667, 0.6556]}, "method": {"name": "r²SCAN supercell at one k-point, searched from several starting structures in PBEsol, corrected for its size, and set against HSE06's band edges, with the energies of the states that are stable or nearly so from a larger supercell of 144 atoms", "program": "VASP 6.6.1, with our DFT code for the band edges and the permittivity, and pydefect 0.10.1 for the correction", "known_error": "This sort of defect wasn't checked systematically, but donors' levels deeper than 0.1 eV were 0.4 eV from measured ones on average, and anion vacancies' 0.6 eV; formation energies were 0.5 eV off for Schottky and Frenkel pairs, nearly all in halides, and a like calculation of neutral oxygen vacancies was 0.8 eV off; those tests had no larger supercell."}, "notes": ["The remaining notes are on the crystal's structure and ground state.", "The gap in r²SCAN is typically 20 to 30% too narrow, by our tests."], "caution": "Some of these results are doubtful; see the notes after them.", "values": {"host_band_gap_eV": 5.69, "stable_charges": [1, 0, -1], "transition_levels": [{"charges": "+1/0", "above_valence_band_eV": 5.03, "below_conduction_band_eV": 0.66, "kind": "electron localised at the defect"}, {"charges": "0/-1", "above_valence_band_eV": null, "below_conduction_band_eV": null}], "formation_energy_with_fermi_level_at_valence_band_top_eV": {"+1": -3.64, "0": 1.38, "-1": 6.77}, "formation_energy_with_fermi_level_in_mid_gap_eV": -0.8, "growth_for_these_energies": {"favours_the_defect": "most", "chemical_potentials_from_elements_at_0_K_eV": {"H": -0.71, "O": -5.59}, "in_equilibrium_with": ["H₂ gas at 1000 K and 1 bar", "solid Hf₂H₃ (structure by analogy)"]}, "unpaired_electrons": {"+1": 0, "0": 1, "-1": 0}, "capture_of_a_carrier": {"charge_before": 0, "captures": "hole", "zero_phonon_line_eV": 5.03, "relaxation_energy_eV": 0.89, "mean_phonon_energy_meV": 64, "huang_rhys_factor": 13.9, "classical_barrier_to_nonradiative_capture_eV": 4.83, "emission_peak_if_radiative_eV": 4.14, "emission_width_at_300_K_eV": 0.61}}, "structure": {"cell": {"a": 5.115, "b": 5.181, "c": 5.296, "beta": 99.48}, "sites": [["Hf", "4e", 0.2238, 0.0419, 0.2918], ["O", "4e", 0.0519, 0.7424, 0.5216], ["O", "4e", 0.4302, 0.1667, 0.6556]], "relaxed_in": "r²SCAN", "starting_structure": "a measured one from the Crystallography Open Database"}, "ground_state": {"method": "r²SCAN", "program": "our DFT code", "energy_above_hull_meV_per_atom": 0, "magnetic_order": "none"}, "notes_on_the_results": {"notes": ["Charges from +1 to −1 were calculated, in a supercell of 72 atoms whose images lie 9.5 Å apart. There, at one mean-value k-point, away from Γ, VASP relaxed 40 defect structures with PBEsol, and then, with r²SCAN, the best at each charge that the defect held. A relaxation stops, often at its first step in the second functional, once it is predicted to gain under 4 meV more in the first or 8 meV in the second, and that gain is counted. One that runs out of steps may have up to 50 meV left. The size correction (after Kumagai and Oba) uses a static permittivity of 15 to 20 by axis. Each of two sites of O had its own search through the charges. The numbers here are for the site O2, on which the defect costs least in r²SCAN, to within 0.05 eV, at a charge of 0.", "Aligned by the mean electrostatic potential, HSE06's valence-band top lies 0.69 eV below r²SCAN's, and its conduction-band bottom 0.45 eV above r²SCAN's, whose gap is 4.55 eV with the supercell's settings. These values leave out spin–orbit coupling, which hardly changes the ground state's gap. Unless it is said below, a deep level stays put while those edges move, so its depth changes by that edge's shift.", "With r²SCAN, VASP also relaxed the states that are stable or nearly so in a larger supercell, of 144 atoms whose images lie 12.4 Å apart, and corrected them likewise. That changed their energies by +0.01 eV at +1, +0.02 eV at 0, +0.02 eV at 0 with the electron trapped and +0.04 eV at −1. The results include those changes, while the structures, the relaxation that follows a capture and any other state's energy are the first cell's. Counting from the valence-band top, the first cell alone gave (+1/0) at 5.01 eV; (0/−1) unsettled at 5.36 eV.", "At the level (+1/0) the electron is localised on a single Hf (one with 1 H and 6 O neighbours). Its energy is taken from the orbital that it fills, in the distorted cell with that orbital empty, since r²SCAN would spread it out, and moves with the conduction-band bottom from r²SCAN to HSE06. The level (0/−1) isn't settled, since if the localised electron comes out too deep, it comes out too near the conduction band. The crossing (+1/−1) doesn't depend on that, and lies 5.20 eV above the valence-band top.", "At a charge of +1, it has 3 Hf at 2.11 to 2.20 Å and 2 O at 2.44 to 2.48 Å, where O had 3 Hf at 2.04 to 2.14 Å and 2 O at 2.53 to 2.57 Å. At a charge of −1, it has 3 Hf at 2.03 to 2.15 Å, where O had 3 Hf at 2.04 to 2.14 Å, and lies 0.4 Å off the site. At a charge of 0 the defect has the localised electron. 50% of its orbital is on one Hf, with 12% on another Hf nearby. The first Hf's 6 bonds to O, of 2.03 to 2.19 Å, change by between −0.01 and +0.11 Å, and its bond to H, of 2.18 Å, shortens by 0.11 Å.", "At a charge of 0 the defect can capture a hole from the valence-band top, which frees 5.03 eV. The atoms then move, by 2.2 amu^½ Å in mass-weighted distance, and give 0.89 eV to phonons, so the emission peaks at 4.14 eV. Of that relaxation, 0.34 eV is the correction for the cell's size, mostly for the ions' polarisation beyond it. The motion and its forces are only those within the cell. By the forces that set off that motion, the phonons' mean energy is 64 meV, and so the Huang–Rhys factor is 14. That makes the band 0.56 eV wide at half its height in the cold, and 0.61 eV at 300 K. The two states' parabolas cross 4.8 eV up, which is the classical barrier to capture without light. Any error in HSE06's gap passes into these energies. Stiff modes rule the phonons' mean energy, so the Huang–Rhys factor is a lower bound. The hole is taken from its band's edge, though by this method it first traps itself in this crystal, by 0.40 eV, which would lower the zero-phonon line by as much. In our tests in GaN, this method's emission peaks were 0.15 to 0.9 eV too low.", "The levels on the other site are only for information, and are from r²SCAN's energies in the first supercell, counted from HSE06's valence-band top. On O1 it costs 0.44 eV more in mid-gap, and has (+1/−1) at 4.83 eV; (−1/−2) at 5.29 eV; (−2/−3) at 5.64 eV.", "These numbers aren't settled, and are only for information. Counted from the valence-band top, the runs put the level (0/−1) at 5.38 eV.", "H₂ and O₂ are taken as no richer than at 1000 K and 1 bar, and all else is at 0 K. Steam and hydrogen's other gaseous compounds are counted only as solids at 0 K, so in a crystal that hydrogen reduces easily the true formation energy is higher. With the Fermi level less than 3.64 eV above the valence-band top its energy is below zero, so it would form until it had pushed the Fermi level back.", "The charge 0 is stable by only 0.18 eV, which is within this method's error, so it may not be stable at all. Only the nearest neighbours are listed, so longer bonds may be left out. An element's sites are numbered in the order in which the structure lists them. HSE06 often makes so wide a gap too narrow, by a few tenths of an eV or, in the widest, by over 2 eV, so levels may lie further from one edge or both than is given, and one just inside the true gap may be missed. The edges' error also passes into the formation energies of charged states, and of those with a shallow or localised carrier."]}, "run_times": {"this_property": ["Our DFT code, r²SCAN single point (12 atoms, 72 k-points): 15 s on 4 vCPUs (Intel Xeon).", "Our DFT code, HSE06 single point with band energies (12 atoms, 40 k-points, bands at 5 k-points): 63 s on 16 vCPUs (Intel Xeon).", "Our DFT code, r²SCAN single point with band energies (12 atoms, 126 k-points, bands at 4 k-points): 15 s on 4 vCPUs (Intel Xeon).", "Our DFT code, r²SCAN DFPT Γ-point phonons, permittivity and Born charges with their ground state (12 atoms, 72 k-points, further k-points of its own for the field's response): 29 s on 16 vCPUs (Intel Xeon).", "pydefect, finite-size charge corrections, 47 runs: 2 to 4 s each on 4 vCPUs (AMD EPYC), summing to 1.9 min.", "Its runs, timed or not, include those on the perfect crystal, and any on an element, but not those behind its hull of competing phases."]}}